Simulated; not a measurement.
{"formula": "TaN", "space_group": "Fm-3m", "property": "relaxed structure and ground state", "method": {"name": "optB86b-vdW", "program": "VASP 6.6.1", "in_general": "The crystal is relaxed with density functional theory in VASP, a plane-wave PAW code, using optB86b-vdW, a nonlocal van der Waals functional, with spin. DFT starts from a learned potential's guess (PET-MAD or PET-OMat) where that lies near the starting structure, and from the starting structure too where the guess goes far. A few collinear magnetic orders are tried wherever a moment survives, and the relaxation keeps the starting symmetry unless such an order lowers it. All this is at 0 K, for perfectly ordered crystals, without zero-point energy, spin–orbit coupling or a Hubbard U. VASP gives the energies, forces and stresses, and our own optimiser moves the atoms and the cell, with the stress corrected for the finite cutoff."}, "values": {"volume_Å3_per_atom": 10.64, "density_g_per_cm3": 15.21, "formation_energy_eV_per_atom": -1.047, "band_gap_eV": 0.0, "magnetic_order": "none"}, "structure": {"cell": {"a": 4.399}, "sites": [["Ta", "4a", 0, 0, 0], ["N", "4b", 0.5, 0.5, 0.5]], "relaxed_in": "optB86b-vdW", "starting_structure": "a calculated one from the Materials Project", "before_relaxation": {"space_group": "Fm-3m", "cell": {"a": 4.423}, "sites": [["Ta", "4a", 0, 0, 0], ["N", "4b", 0.5, 0.5, 0.5]]}}, "notes_on_the_results": {"notes": ["Relaxed TaN: space group Fm-3m, 2 atoms in the primitive cell, 10.64 Å³ per atom, 15.21 g/cm³", "Neighbours: Ta has 6 N at 2.20 Å and 12 Ta at 3.11 Å [TaN₆ octahedron]. N has 6 Ta at 2.20 Å.", "Formation energy: −1.047 eV per atom, from bcc Ta (space group Im-3m) and N₂ molecules.", "Magnetism: no moments. No lower state came from starting with parallel spins.", "Band gap (optB86b-vdW): none, so it is a metal. The density of states at the Fermi level, averaged over about 0.1 eV, is 0.37 per eV per atom."]}, "run_times": {"this_calculation": ["VASP, optB86b-vdW single point, 3 runs (2 atoms, light settings): from 14 s (12×12×12 k-mesh, spin-polarised) to 20 s (12×12×12 k-mesh) on 16 vCPUs, summing to 49 s.", "The learned potential PET-OMat, finite-difference Hessian to precondition DFT's relaxation, 2 runs (2 atoms): 6 s each on 4 vCPUs (AMD EPYC).", "VASP, optB86b-vdW relaxation, 2 runs (2 atoms, 3 steps): 28 s (13×13×13 k-mesh) and 62 s (17×17×17 k-mesh) on 16 vCPUs.", "VASP, optB86b-vdW single point with band energies (2 atoms, 2,000 k-points, bands at 177 k-points): 32 s on 16 vCPUs (Intel Xeon).", "Together these used 46 vCPU-minutes."]}}